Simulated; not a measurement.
{"formula": "Ti2Co2Ir2ZnIn", "space_group": "P-4m2", "property": "magnetic ground state among collinear orders", "method": {"name": "r²SCAN", "program": "dft", "known_error": "On metals of V to Ni other than oxides and halides in our tests, it told rightly whether a magnet has a net moment or is an antiferromagnet in 82 of 96, made strong magnets' net moments 14% too large on average, and gave moments to 13 of 22 that have no magnetic order. Its competing phases and elements may have used any of our builds. Put on one zero, their energies agreed within 0.13 meV per atom in nine of ten, but about one magnetic run in fifty ended in another state."}, "notes": ["The moments are spins alone, and a site's is that within a sphere whose radius is about 0.4 of its atom's shortest bond.", "The values with spin–orbit coupling rest on a further run, with no atom moved and the spins started along c. All the others leave it out.", "r²SCAN puts the magnetic metals Cr, Fe and Co too low in energy beside many of their compounds, so one that has been made can seem unstable, most of all where that element is among its competing phases.", "Plain r²SCAN's moments in the antiferromagnetic metals that we tested were about right where the measured ones are large, but 1 to 2 μB too high where those are about 2 μB or less. Plain r²SCAN also gives moments, small or large, to many metals that have no magnetic order."], "caution": "Some of these results are doubtful; see the notes after them.", "structure": {"cell": {"a": 4.313, "c": 6.111}, "sites": [["Ti", "1a", 0, 0, 0], ["Ti", "1c", 0.5, 0.5, 0.5], ["Co", "2g", 0, 0.5, 0.2385], ["Ir", "2g", 0, 0.5, 0.7602], ["Zn", "1b", 0.5, 0.5, 0], ["In", "1d", 0, 0, 0.5]], "relaxed_in": "r²SCAN", "starting_structure": "a calculated one from the Open Quantum Materials Database"}, "values": {"magnetic_order": "antiferromagnetic", "kind_of_order_is_decided_in_this_method": true, "net_moment_μB_per_formula_unit": 0.0, "site_moments_μB": {"Co": [1.42, -1.42], "Ir": [0.1, -0.1]}, "with_spin_orbit": {"sizes_of_spin_moments_μB": {"Co": 1.42}}, "without_it_on_the_same_k_points": {"sizes_of_spin_moments_μB": {"Co": 1.42}}, "list_of_orders": [{"order": "the ground state's order (spins opposed in all of the Co–Co pairs at 4.22 Å, all at 4.43 Å and none at 6.14 Å)", "energy_meV_per_magnetic_atom": -48}, {"order": "spins opposed in half of the Co–Co pairs at 4.22 Å, half at 4.43 Å and none at 6.14 Å", "energy_meV_per_magnetic_atom": -47}, {"order": "spins opposed in half of the Co–Co pairs at 4.22 Å, half at 4.43 Å and all at 6.14 Å", "energy_meV_per_magnetic_atom": -12.6}, {"order": "parallel spins", "energy_meV_per_magnetic_atom": 0}]}, "ground_state": {"method": "r²SCAN", "program": "dft", "energy_above_hull_meV_per_atom": 18}, "notes_on_the_results": {"notes": ["By their coarse meshes of k-points, the list's energies can be several meV off.", "Spins are opposed in all of the Co–Co pairs at 4.22 Å and in none at 4.31 Å. The spins form alternating (001) layers, 2.9 to 3.2 Å apart.", "This is the lowest state found from ten collinear starts. The list's distances and energies, per Co, are from rougher runs with fewer k-points, on the structure relaxed from parallel spins. With the two compared states relaxed and with the full k-points, this state lies 48 meV per Co below parallel spins. The list leaves out further states, from +10.2 up."]}}